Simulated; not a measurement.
{"formula": "CdTe", "space_group": "F-43m", "property": "point defect", "of": {"defect": "I on Te's site"}, "method": {"name": "r²SCAN+rVV10 supercell at one k-point, searched from several starting structures in PBEsol, corrected for its size, and set against HSE06's band edges, with the energies of the states that are stable or nearly so from a larger supercell of 128 atoms", "program": "VASP 6.6.1, with our DFT code for the band edges and the permittivity, and pydefect 0.10.1 for the correction", "known_error": "Twenty donors' levels were 0.15 eV from measured ones on average, but the seven deeper than 0.1 eV were 0.4 off and the worst 1.4; formation energies were 0.5 eV off for Schottky and Frenkel pairs, nearly all in halides, and a like calculation of neutral oxygen vacancies was 0.8 eV off; those tests had no larger supercell."}, "notes": ["Charges from +1 to −1 were calculated, in a supercell of 54 atoms whose images lie 13.8 Å apart. There, at one mean-value k-point, away from Γ, VASP relaxed nine defect structures with PBEsol, and then, with r²SCAN+rVV10, the best at each charge that the defect held. A relaxation stops, often at its first step in the second functional, once it is predicted to gain under 4 meV more in the first or 8 meV in the second, and that gain is counted. One that runs out of steps may have up to 50 meV left. The size correction (after Kumagai and Oba) uses a static permittivity of 10.5.", "The remaining notes are on the crystal's structure and ground state.", "Without spin–orbit coupling, a narrow gap in r²SCAN+rVV10 of a compound of Sb, Te, Hg or Tl can be too wide as well as too narrow.", "With spin–orbit coupling a gap in r²SCAN+rVV10 is usually too narrow, so it needn't be nearer the real one than the gap without."], "values": {"host_band_gap_eV": 1.57, "stable_charges": [1, 0], "further_charges_may_be_stable": true, "transition_levels": [{"charges": "+1/0", "above_valence_band_eV": 1.56, "below_conduction_band_eV": 0.01, "kind": "shallow donor"}], "formation_energy_with_fermi_level_at_valence_band_top_eV": {"+1": -0.72, "0": 0.84, "-1": 3.21}, "formation_energy_with_fermi_level_in_mid_gap_eV": 0.07, "growth_for_these_energies": {"favours_the_defect": "most", "chemical_potentials_from_elements_at_0_K_eV": {"I": -1.06, "Te": -1.03}, "in_equilibrium_with": ["elemental Cd", "I₂ gas at 1000 K and 1 bar"]}}, "measured": ["Measured on CdTe (F-43m): defect level below the conduction band 14.8 meV, or 0.0148 eV (for I, donor, Te site, Hall effect).", "Measured on CdTe (F-43m): defect level below the conduction band 14.8 meV (for I, donor, Te site, Hall effect).", "Measured on CdTe (F-43m): defect level below the conduction band 14 meV (for I, donor, Te site, photoluminescence)."], "structure": {"cell": {"a": 6.52}, "sites": [["Cd", "4a", 0, 0, 0], ["Te", "4c", 0.25, 0.25, 0.25]], "relaxed_in": "r²SCAN+rVV10", "starting_structure": "a measured one from the Crystallography Open Database"}, "ground_state": {"method": "r²SCAN+rVV10", "program": "our DFT code", "energy_above_hull_meV_per_atom": 0, "magnetic_order": "none"}, "notes_on_the_results": {"notes": ["Aligned by the mean electrostatic potential, HSE06's valence-band top lies 0.22 eV below r²SCAN+rVV10's, and its conduction-band bottom 0.19 eV above r²SCAN+rVV10's, whose gap is 1.17 eV with the supercell's settings. These values leave out spin–orbit coupling, which narrows the ground state's gap by 0.26 eV. Unless it is said below, a deep level stays put while those edges move, so its depth changes by that edge's shift.", "With r²SCAN+rVV10, VASP also relaxed the states that are stable or nearly so in a larger supercell, of 128 atoms whose images lie 18.4 Å apart, and corrected them likewise. That changed their energies by 0.00 eV at +1. The results include those changes, while the structures and any other state's energy are the first cell's. Counting from the valence-band top, the first cell alone gave (+1/0) shallow, about 0.013 eV from the conduction-band bottom by a hydrogen-like model.", "The level (+1/0) is shallow: no deeper state of its electron was found by a search that began in PBEsol, and a hydrogen-like model with a calculated band mass of 0.11 free-electron masses binds it by roughly 0.013 eV. No negative state was found to be stable in the gap (though the crossing (+1/−1) lies only 0.39 eV inside the conduction band).", "At a charge of +1, it has 4 Cd at 3.02 to 3.10 Å, where Te had 4 Cd at 2.82 Å.", "At a charge of −1 it or the atoms near it can rearrange, but the best such structure that was found misses being stable by 0.79 eV where it comes nearest: it has 3 Cd at 2.86 to 3.15 Å, where Te had 4 Cd at 2.82 Å, and lies 0.8 Å off the site, and one Cd atom has moved 1.5 Å off its site.", "At a charge of −1 each of the search's usual starting structures that settled in PBEsol left the extra electrons in its conduction band, which lies too low, or just below it, in an orbital that reaches far from the defect. In the perfect supercell, the best of nine other k-points puts the lowest empty level 0.73 eV higher than the usual one does. So four distorted starting structures were relaxed again at that k-point, whose total energies can't be set against the usual one's. The lowest structure that kept those electrons localised was relaxed in r²SCAN+rVV10 at the usual k-point, and kept them there too. Their orbital's largest share, 22%, is on one Cd. In that structure two Cd have closed up from 4.61 to 2.67 Å apart, and have 22% and 19% of the orbital.", "I₂ is taken as no richer than at 1000 K and 1 bar, and all else is at 0 K. With the Fermi level less than 0.72 eV above the valence-band top its energy is below zero, so it would form until it had pushed the Fermi level back.", "A DX centre isn't ruled out, since the search tried only a few distorted starting structures at a charge of −1. Only the nearest neighbours are listed, so longer bonds may be left out."]}, "run_times": {"this_property": ["Our DFT code, r²SCAN single point, 2 runs (2 atoms): 2 s (5×5×5 k-mesh) and 3 s (8×8×8 k-mesh) on 4 vCPUs (Intel Xeon 6975P-C).", "Our DFT code, r²SCAN single point with band energies, 3 runs (2 atoms): from 3 s (7×7×7 k-mesh, bands at 4 k-points) to 5 s (5×5×5 k-mesh, bands at 2 k-points) on 4 vCPUs, summing to 12 s.", "Our DFT code, HSE06 single point (2 atoms, 6×6×6 k-mesh): 4 s on 16 vCPUs (AMD EPYC).", "Our DFT code, r²SCAN DFPT Γ-point phonons, permittivity and Born charges with their ground state (2 atoms, 7×7×7 k-mesh, 10×10×10 k-mesh for the density and further k-points of its own for the field's response): 36 s on 4 vCPUs (AMD EPYC).", "pydefect, finite-size charge corrections, 10 runs: 2 to 5 s each on 4 vCPUs, summing to 23 s.", "Its runs, timed or not, include those on the perfect crystal, and any on an element, but not those behind its hull of competing phases."]}}